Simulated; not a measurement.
{"material": "amorphous AlGaO₃ on monolayer WS₂", "family": "amorphous insulators on monolayer channels", "design": {"channel": "WS2", "host": "Al", "guest": "Ga", "share": 0.5, "nitrogen": 0}, "what": "one periodic stack of amorphous AlGaO₃ and monolayer WS₂, with two interfaces", "formula": "Al27Ga27W12H8O85S24", "method": "A stack is periodic, with one perfect trigonal prismatic sheet of 12 formula units between the two faces of a film of the insulator. The film was melted and quenched alone by the learned potential PET-MAD, with every mass set to 25 u, and four hydrogens on each face, which extra anions balance (two H₂O in an oxide). Restraints kept it within 21 Å, the anions apart, and each hydrogen on an anion near its face. That potential, with D3's dispersion, laid the sheet on the film and set the stack's height. Then r²SCAN+rVV10 relaxed its atoms for up to about eight steps at Γ, and r²SCAN at one other k-point lined up the sheet and the film's middle by the potentials at their atoms. The insulator's edges are medians over 6 cells of the glass alone, which PET-MAD quenched and r²SCAN relaxed. They are from PBE0 with 1/ε∞ of exact exchange, in one snapshot of PET-MAD's zero-point and 300 K vibrations. The sheet is cut from the 2H crystal, as r²SCAN+rVV10 relaxes that. Its edges are the free sheet's in HSE06, each moved as spin–orbit coupling moves r²SCAN's. The code is our DFT code, but for the crystal, the spin–orbit shifts and the glass's ε∞, which are VASP's.", "check_against_measurements": {"summary": "This method failed its check, against 20 barriers for holes by photoemission on MoS₂ and WS₂ of one or more layers. A change of insulator was 1.31 eV off (root mean square), where 0.5 was allowed and predicting no change gives 1.28. The values were 1.0 eV off, and the worst, one each of TiO₂ and ZnO, 2.5 eV. Three changes of channel on silica were 0.95 eV off, against 0.57. Six conduction edges by internal photoemission were from 0.4 eV too low to 1.4 eV too high. These figures are from before hydrogen was tethered to the anions in the melt. The channel's gap, which the barrier for electrons subtracts, is unchecked, as are the density, the permittivity and the bonds.", "properties": {}}, "caveats": ["The barriers rest on the dipoles of the film's faces, which the potential and the assumed amount of hydrogen set, and the standard errors leave that out. The potential feels no long-range field, and nothing keeps a film unpolarised. So a stack's barriers are for the film's middle, between faces whose own can differ by 2 eV. An insulator that is grown on a sheet may meet it quite differently, and its screening of the sheet's gap isn't included.", "A stack has a gap if r²SCAN gives it over 0.3 eV at its one k-point. The others are averaged in, and the mean is unsound if they are the majority.", "By our own rule, a cell is partly crystallised if its cations' strongest Bragg peak is over half a perfect crystal's. Glassy ones have 0.15 to 0.4 of it, and some lie between.", "The hybrid's gaps of these glasses can miss those of real films by about 2 eV either way. Silica's is 9.9 eV against a measured 8.9 (Afanas'ev and Stesmans, 2000).", "The quick quench leaves defects in some films, such as molecules of water, or silicon with under four anions."], "against_photoemission": "This very pair wasn't compared. In the check's Al₂O₃ on monolayer WS₂, the barrier for holes is 0.32 eV above one group's measured value. This design may miss by another amount.", "this_stack": {"electron_barrier_ev": 0.535, "hole_barrier_ev": 3.204, "r2scan_gap_at_one_k_point_ev": 1.861}, "mean_of_all_stacks": {"electron_barrier_ev": 0.627, "hole_barrier_ev": 3.11, "percent_with_a_gap": 100.0}, "partly_crystallised": false, "strongest_bragg_peak_of_the_cations": 0.18, "closest_pair_across_without_hydrogen": {"atoms": "S–O", "angstrom": 2.82}, "hydrogens_on_no_anion": 0, "oxygens_with_two_or_more_hydrogens": 0, "quench_ps": 15.0, "structure_from_learned_potential": {"lattice_angstrom": [[10.97, 0.0, 0.0], [-5.485, 9.5, 0.0], [0.0, 0.0, 25.024]], "sites_fractional": [["W", 0.1579, 0.657, 0.0555], ["S", 0.8253, 0.3239, 0.994], ["S", 0.8261, 0.3237, 0.1192], ["W", 0.3253, 0.9895, 0.0554], ["S", 0.9898, 0.6558, 0.9937], ["S", 0.9922, 0.6576, 0.1187], ["W", 0.1587, 0.1576, 0.0553], ["S", 0.8245, 0.823, 0.9938], ["S", 0.8259, 0.8237, 0.1188], ["W", 0.3251, 0.4912, 0.0557], ["S", 0.9915, 0.1572, 0.9932], ["S", 0.9933, 0.1571, 0.1182], ["W", 0.4913, 0.8229, 0.0562], ["S", 0.1574, 0.4898, 0.9937], ["S", 0.1584, 0.4912, 0.118], ["W", 0.4921, 0.3245, 0.0557], ["S", 0.1581, 0.9896, 0.9932], ["S", 0.1588, 0.9905, 0.1172], ["W", 0.6579, 0.657, 0.0566], ["S", 0.326, 0.3246, 0.9929], ["S", 0.3249, 0.3249, 0.1169], ["W", 0.8259, 0.9902, 0.0562], ["S", 0.4916, 0.6575, 0.9943], ["S", 0.491, 0.6568, 0.1191], ["W", 0.6592, 0.1575, 0.0564], ["S", 0.3255, 0.8234, 0.9929], ["S", 0.3242, 0.8227, 0.1174], ["W", 0.8246, 0.4897, 0.0568], ["S", 0.4927, 0.1574, 0.9934], ["S", 0.4905, 0.1568, 0.118], ["W", 0.9912, 0.8226, 0.056], ["S", 0.6588, 0.491, 0.994], ["S", 0.6573, 0.4902, 0.119], ["W", 0.9915, 0.3231, 0.0563], ["S", 0.6587, 0.9901, 0.9944], ["S", 0.659, 0.9904, 0.1186], ["Ga", 0.4217, 0.6151, 0.2697], ["O", 0.456, 0.6338, 0.6012], ["Ga", 0.6982, 0.1176, 0.703], ["O", 0.5239, 0.1026, 0.6854], ["O", 0.6944, 0.8579, 0.3995], ["Al", 0.7907, 0.1805, 0.3704], ["O", 0.3259, 0.1397, 0.6277], ["O", 0.8749, 0.4452, 0.6249], ["Al", 0.7424, 0.6303, 0.7232], ["Al", 0.4825, 0.7275, 0.5406], ["Ga", 0.9623, 0.7367, 0.2854], ["Al", 0.7587, 0.9067, 0.4663], ["Al", 0.3026, 0.4683, 0.6177], ["O", 0.065, 0.008, 0.6648], ["Ga", 0.4796, 0.0676, 0.4303], ["O", 0.206, 0.1791, 0.4298], ["O", 0.2656, 0.1865, 0.2159], ["Ga", 0.0676, 0.8526, 0.6846], ["Al", 0.3806, 0.9252, 0.6709], ["O", 0.0368, 0.1957, 0.6366], ["Ga", 0.2083, 0.0099, 0.2394], ["O", 0.8631, 0.7174, 0.5308], ["O", 0.5906, 0.6337, 0.8926], ["O", 0.7711, 0.2863, 0.3253], ["O", 0.8239, 0.9103, 0.599], ["Al", 0.7387, 0.0089, 0.5799], ["O", 0.1856, 0.3325, 0.7699], ["O", 0.87, 0.2843, 0.6954], ["O", 0.6231, 0.7025, 0.2574], ["O", 0.7926, 0.5594, 0.4536], ["O", 0.7281, 0.4623, 0.7129], ["O", 0.4022, 0.9324, 0.4864], ["O", 0.9199, 0.7662, 0.7334], ["O", 0.3184, 0.8739, 0.6075], ["O", 0.4274, 0.2835, 0.7305], ["Ga", 0.8895, 0.9226, 0.3742], ["O", 0.145, 0.411, 0.87], ["O", 0.8173, 0.2049, 0.5809], ["Ga", 0.358, 0.5489, 0.4023], ["O", 0.2435, 0.2883, 0.3141], ["Al", 0.3808, 0.2925, 0.4562], ["Ga", 0.9669, 0.3135, 0.6278], ["Al", 0.6738, 0.3809, 0.4695], ["Ga", 0.8963, 0.0149, 0.6682], ["O", 0.0801, 0.0179, 0.5554], ["O", 0.7208, 0.0076, 0.6557], ["Al", 0.2972, 0.7914, 0.2789], ["O", 0.6885, 0.0761, 0.7729], ["O", 0.9372, 0.1279, 0.8356], ["O", 0.7852, 0.0515, 0.5056], ["O", 0.0495, 0.6127, 0.6925], ["O", 0.5842, 0.81, 0.8005], ["O", 0.0857, 0.618, 0.4445], ["Ga", 0.1291, 0.024, 0.4817], ["Ga", 0.3725, 0.4071, 0.7419], ["O", 0.9287, 0.9367, 0.4509], ["Ga", 0.5901, 0.1071, 0.8256], ["O", 0.4645, 0.8595, 0.3065], ["O", 0.4051, 0.9546, 0.8076], ["O", 0.3306, 0.0954, 0.3021], ["Al", 0.7204, 0.3907, 0.2925], ["O", 0.5565, 0.9022, 0.5649], ["O", 0.6173, 0.0479, 0.396], ["Al", 0.1655, 0.1423, 0.6112], ["O", 0.6588, 0.7066, 0.6943], ["Al", 0.4318, 0.258, 0.5682], ["O", 0.833, 0.7509, 0.3369], ["O", 0.1529, 0.7974, 0.3134], ["O", 0.0841, 0.7804, 0.8107], ["O", 0.587, 0.427, 0.3234], ["O", 0.5773, 0.2931, 0.2442], ["Ga", 0.0455, 0.4361, 0.4308], ["O", 0.0431, 0.3724, 0.504], ["Al", 0.9747, 0.672, 0.4875], ["O", 0.2967, 0.3245, 0.5876], ["O", 0.271, 0.6316, 0.2538], ["Ga", 0.5303, 0.8515, 0.3713], ["Ga", 0.7038, 0.3069, 0.584], ["Ga", 0.4166, 0.2943, 0.2817], ["O", 0.9862, 0.7578, 0.6232], ["Ga", 0.5024, 0.6969, 0.6716], ["O", 0.8927, 0.024, 0.7436], ["Al", 0.9391, 0.8547, 0.577], ["Al", 0.2155, 0.966, 0.3469], ["Al", 0.8804, 0.45, 0.7011], ["O", 0.5294, 0.1505, 0.5611], ["O", 0.9168, 0.1161, 0.3626], ["O", 0.2449, 0.637, 0.7899], ["O", 0.4265, 0.5318, 0.8008], ["Al", 0.0207, 0.619, 0.6159], ["O", 0.5257, 0.2539, 0.4331], ["Al", 0.2553, 0.7955, 0.4454], ["O", 0.0473, 0.6203, 0.5467], ["O", 0.437, 0.4688, 0.442], ["Ga", 0.1192, 0.2025, 0.3686], ["O", 0.076, 0.9991, 0.3528], ["O", 0.6939, 0.5821, 0.792], ["Ga", 0.0551, 0.1497, 0.779], ["O", 0.4373, 0.8118, 0.7022], ["O", 0.9087, 0.4714, 0.7777], ["Ga", 0.2429, 0.9528, 0.7876], ["O", 0.311, 0.9443, 0.3975], ["O", 0.7692, 0.339, 0.5135], ["Al", 0.7634, 0.9778, 0.8093], ["O", 0.1682, 0.4112, 0.3912], ["O", 0.3691, 0.7274, 0.4126], ["O", 0.4828, 0.6231, 0.3428], ["O", 0.6732, 0.0305, 0.8682], ["O", 0.0274, 0.8747, 0.2354], ["Ga", 0.7183, 0.4267, 0.7907], ["Ga", 0.0783, 0.6343, 0.7705], ["Al", 0.1445, 0.5338, 0.5367], ["O", 0.5703, 0.4176, 0.5183], ["O", 0.3257, 0.1722, 0.5103], ["Al", 0.4359, 0.9674, 0.5553], ["O", 0.1184, 0.0205, 0.7946], ["Ga", 0.206, 0.308, 0.2417], ["Al", 0.6123, 0.6698, 0.8253], ["O", 0.8125, 0.8421, 0.8275], ["O", 0.0616, 0.3289, 0.2222], ["O", 0.3135, 0.6422, 0.5157], ["O", 0.1429, 0.4786, 0.6061], ["O", 0.6094, 0.277, 0.8301], ["Al", 0.8579, 0.2405, 0.5021], ["O", 0.6305, 0.7458, 0.5021], ["Ga", 0.424, 0.8004, 0.7774], ["Al", 0.9574, 0.8452, 0.7981], ["Al", 0.4705, 0.2323, 0.6712], ["O", 0.2404, 0.9033, 0.7155], ["O", 0.863, 0.2838, 0.4297], ["O", 0.3539, 0.5064, 0.6863], ["O", 0.8471, 0.5554, 0.2703], ["O", 0.3975, 0.4483, 0.2408], ["Ga", 0.6481, 0.6172, 0.3226], ["O", 0.1206, 0.8464, 0.4739], ["Ga", 0.6824, 0.6091, 0.501], ["Al", 0.2483, 0.4824, 0.8151], ["O", 0.579, 0.3506, 0.6206], ["O", 0.3191, 0.9185, 0.2254], ["H", 0.5759, 0.2695, 0.2072], ["H", 0.4172, 0.9909, 0.226], ["H", 0.0882, 0.4239, 0.2332], ["H", 0.6432, 0.6683, 0.225], ["H", 0.1596, 0.4536, 0.9049], ["H", 0.6696, 0.698, 0.9139], ["H", 0.964, 0.2087, 0.8584], ["H", 0.6597, 0.0095, 0.9061]]}, "structure_after_r2scan": {"lattice_angstrom": [[10.97, 0.0, 0.0], [-5.485, 9.5, 0.0], [0.0, 0.0, 25.024]], "sites_fractional": [["W", 0.0907, 0.6496, 0.0532], ["S", 0.7586, 0.3163, 0.9914], ["S", 0.7587, 0.3165, 0.117], ["W", 0.2584, 0.983, 0.0537], ["S", 0.9237, 0.6495, 0.9908], ["S", 0.9255, 0.6498, 0.1168], ["W", 0.0919, 0.1501, 0.054], ["S", 0.7589, 0.8174, 0.9925], ["S", 0.7594, 0.8163, 0.1172], ["W", 0.2586, 0.4839, 0.0539], ["S", 0.9249, 0.1497, 0.9914], ["S", 0.9263, 0.1506, 0.1174], ["W", 0.4242, 0.8154, 0.0545], ["S", 0.0912, 0.4826, 0.9913], ["S", 0.0917, 0.4844, 0.1164], ["W", 0.4252, 0.3163, 0.0541], ["S", 0.0919, 0.9833, 0.991], ["S", 0.0917, 0.983, 0.1163], ["W", 0.5913, 0.6493, 0.0545], ["S", 0.259, 0.3168, 0.9912], ["S", 0.2587, 0.3181, 0.1158], ["W", 0.7594, 0.984, 0.0548], ["S", 0.4253, 0.6503, 0.9917], ["S", 0.4246, 0.6492, 0.1175], ["W", 0.5919, 0.1499, 0.0541], ["S", 0.2591, 0.8165, 0.9909], ["S", 0.2556, 0.8143, 0.116], ["W", 0.7586, 0.4831, 0.0541], ["S", 0.4256, 0.15, 0.9911], ["S", 0.4252, 0.1494, 0.1166], ["W", 0.9258, 0.8162, 0.054], ["S", 0.5918, 0.4828, 0.9918], ["S", 0.592, 0.4825, 0.1172], ["W", 0.9252, 0.316, 0.0543], ["S", 0.5915, 0.982, 0.9923], ["S", 0.5913, 0.9831, 0.1172], ["Ga", 0.4395, 0.604, 0.2692], ["O", 0.4737, 0.6361, 0.6018], ["Ga", 0.7145, 0.1201, 0.7031], ["O", 0.5393, 0.1043, 0.6862], ["O", 0.7123, 0.8575, 0.4], ["Al", 0.8082, 0.1802, 0.3717], ["O", 0.3422, 0.1411, 0.6282], ["O", 0.8889, 0.4481, 0.6251], ["Al", 0.7563, 0.6312, 0.7242], ["Al", 0.5003, 0.7296, 0.5412], ["Ga", 0.9827, 0.7343, 0.287], ["Al", 0.7768, 0.909, 0.4666], ["Al", 0.3193, 0.4707, 0.6176], ["O", 0.083, 0.0123, 0.6667], ["Ga", 0.4973, 0.0694, 0.4315], ["O", 0.2231, 0.1825, 0.4302], ["O", 0.2576, 0.1695, 0.208], ["Ga", 0.0823, 0.8548, 0.6856], ["Al", 0.3956, 0.9274, 0.6715], ["O", 0.0535, 0.1981, 0.6373], ["Ga", 0.2266, 0.0082, 0.2375], ["O", 0.8799, 0.7188, 0.5312], ["O", 0.582, 0.6415, 0.891], ["O", 0.7844, 0.2834, 0.3269], ["O", 0.8416, 0.9133, 0.5995], ["Al", 0.7559, 0.0115, 0.5803], ["O", 0.2011, 0.3329, 0.7709], ["O", 0.8862, 0.2874, 0.6953], ["O", 0.6414, 0.6976, 0.2588], ["O", 0.8105, 0.5615, 0.4538], ["O", 0.7415, 0.463, 0.7135], ["O", 0.4178, 0.933, 0.4871], ["O", 0.9342, 0.767, 0.7342], ["O", 0.3346, 0.8756, 0.608], ["O", 0.4424, 0.2848, 0.7309], ["Ga", 0.9087, 0.9238, 0.3748], ["O", 0.1585, 0.4151, 0.8694], ["O", 0.8355, 0.2077, 0.5811], ["Ga", 0.3768, 0.5516, 0.4024], ["O", 0.2587, 0.2873, 0.3132], ["Al", 0.3979, 0.2944, 0.4564], ["Ga", 0.9842, 0.3162, 0.6281], ["Al", 0.6914, 0.3828, 0.4694], ["Ga", 0.9128, 0.0171, 0.6689], ["O", 0.0975, 0.0205, 0.5562], ["O", 0.7373, 0.0104, 0.6558], ["Al", 0.3225, 0.7955, 0.2792], ["O", 0.7067, 0.0818, 0.7732], ["O", 0.9513, 0.1262, 0.8365], ["O", 0.8032, 0.0535, 0.5062], ["O", 0.0641, 0.614, 0.6927], ["O", 0.6007, 0.8135, 0.7974], ["O", 0.1042, 0.62, 0.4454], ["Ga", 0.1467, 0.0268, 0.4819], ["Ga", 0.3864, 0.4078, 0.7419], ["O", 0.9468, 0.9394, 0.4517], ["Ga", 0.6052, 0.1076, 0.8259], ["O", 0.4875, 0.8715, 0.3086], ["O", 0.4202, 0.9557, 0.8075], ["O", 0.3464, 0.0995, 0.3007], ["Al", 0.7341, 0.3882, 0.2947], ["O", 0.5736, 0.9045, 0.5652], ["O", 0.6371, 0.0491, 0.3995], ["Al", 0.1822, 0.1444, 0.6122], ["O", 0.6738, 0.7077, 0.6948], ["Al", 0.4482, 0.2593, 0.5686], ["O", 0.8539, 0.7526, 0.3384], ["O", 0.1752, 0.7983, 0.3141], ["O", 0.0981, 0.7803, 0.8113], ["O", 0.6048, 0.427, 0.3283], ["O", 0.5908, 0.29, 0.246], ["Ga", 0.0648, 0.438, 0.4309], ["O", 0.0611, 0.375, 0.5043], ["Al", 0.9923, 0.6745, 0.4877], ["O", 0.3137, 0.3262, 0.5881], ["O", 0.2971, 0.6345, 0.2556], ["Ga", 0.5494, 0.8542, 0.3723], ["Ga", 0.7201, 0.3094, 0.584], ["Ga", 0.4371, 0.2997, 0.2875], ["O", 0.0029, 0.7616, 0.6237], ["Ga", 0.5172, 0.6985, 0.6724], ["O", 0.9074, 0.0267, 0.744], ["Al", 0.9559, 0.8572, 0.5768], ["Al", 0.2347, 0.9683, 0.3461], ["Al", 0.8945, 0.4519, 0.7014], ["O", 0.5462, 0.1519, 0.5618], ["O", 0.9341, 0.1163, 0.3635], ["O", 0.2602, 0.6391, 0.7894], ["O", 0.4418, 0.5353, 0.7992], ["Al", 0.0349, 0.6212, 0.6165], ["O", 0.5422, 0.2557, 0.4336], ["Al", 0.2723, 0.7986, 0.4449], ["O", 0.0623, 0.6211, 0.5474], ["O", 0.4551, 0.4717, 0.4432], ["Ga", 0.1363, 0.2028, 0.3683], ["O", 0.0952, 0.0008, 0.3535], ["O", 0.7079, 0.5831, 0.7932], ["Ga", 0.0702, 0.1505, 0.78], ["O", 0.4517, 0.8138, 0.7022], ["O", 0.9222, 0.4732, 0.7777], ["Ga", 0.2571, 0.9533, 0.7886], ["O", 0.3293, 0.9493, 0.3979], ["O", 0.7854, 0.3391, 0.5134], ["Al", 0.7783, 0.979, 0.8088], ["O", 0.1876, 0.4136, 0.3912], ["O", 0.387, 0.7297, 0.413], ["O", 0.5003, 0.6207, 0.3428], ["O", 0.6874, 0.0292, 0.868], ["O", 0.0471, 0.8673, 0.2358], ["Ga", 0.7318, 0.4275, 0.7913], ["Ga", 0.0927, 0.6348, 0.771], ["Al", 0.1613, 0.5367, 0.5369], ["O", 0.5896, 0.4196, 0.519], ["O", 0.3432, 0.1743, 0.5106], ["Al", 0.452, 0.9687, 0.5558], ["O", 0.1322, 0.0203, 0.7951], ["Ga", 0.2224, 0.299, 0.2388], ["Al", 0.626, 0.6737, 0.8248], ["O", 0.8249, 0.8414, 0.8275], ["O", 0.0891, 0.3394, 0.2224], ["O", 0.3311, 0.6429, 0.5168], ["O", 0.159, 0.4806, 0.6064], ["O", 0.6239, 0.2772, 0.8303], ["Al", 0.8761, 0.2424, 0.5025], ["O", 0.6486, 0.7484, 0.5028], ["Ga", 0.4381, 0.802, 0.7773], ["Al", 0.9716, 0.8449, 0.7994], ["Al", 0.4867, 0.2345, 0.6717], ["O", 0.2551, 0.9039, 0.7163], ["O", 0.8824, 0.2861, 0.4302], ["O", 0.3678, 0.5075, 0.6863], ["O", 0.8584, 0.5543, 0.2733], ["O", 0.4179, 0.4373, 0.2412], ["Ga", 0.6698, 0.6188, 0.3242], ["O", 0.1375, 0.8485, 0.4739], ["Ga", 0.6995, 0.6106, 0.5013], ["Al", 0.2645, 0.485, 0.8152], ["O", 0.5948, 0.352, 0.6208], ["O", 0.3452, 0.924, 0.2262], ["H", 0.6008, 0.3247, 0.2099], ["H", 0.4417, 0.0006, 0.2291], ["H", 0.1227, 0.4353, 0.2346], ["H", 0.6742, 0.678, 0.2259], ["H", 0.1595, 0.4623, 0.9019], ["H", 0.6536, 0.7011, 0.916], ["H", 0.9746, 0.2048, 0.8601], ["H", 0.6572, 0.9928, 0.9037]]}, "definitions": "The barrier for holes is the channel's valence edge less the insulator's, and that for electrons is the insulator's conduction edge less the channel's. By our own rule, the glass's valence edge passes over one filled level for every 20 anions, which in oxides usually puts it 0.2 to 0.7 eV under the highest, and with nitrogen can put it further. Its conduction edge passes over up to as many empty levels that are spread over fewer than ten atoms.", "run_times": ["r²SCAN and HSE06 on the channel in our DFT code, 2 runs (3 to 12 atoms): 22 to 28 s each on 16 vCPUs (AMD EPYC, Intel Xeon).", "melt, quench and vibrations of the glass with PET-MAD, 6 runs (125 atoms): 2,563 to 3,198 s each on 4 vCPUs (AMD EPYC).", "r²SCAN relaxation of the glass in our DFT code, 6 runs (125 atoms): 83 to 258 s each on 16 vCPUs (AMD EPYC).", "levels of the glass in our DFT code, once with HSE06 and twice with dielectric-dependent PBE0, 6 runs (125 atoms): 264 to 330 s each on 16 vCPUs (AMD EPYC).", "melt and quench of the film with PET-MAD, 16 runs (147 atoms): 2,239 to 4,071 s each on 4 vCPUs (AMD EPYC).", "relaxation of the sheet on the film with PET-MAD and D3, 16 runs (183 atoms): 421 to 1,337 s each on 4 vCPUs (AMD EPYC).", "r²SCAN+rVV10 relaxation of the stack in our DFT code, 16 runs (183 atoms): 69 to 133 s each on 16 vCPUs (AMD EPYC, Intel Xeon)."]}